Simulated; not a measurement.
{"formula": "TbSF", "space_group": "P4/nmm", "property": "electric field gradients and quadrupole couplings", "method": {"name": "r²SCAN", "program": "our DFT code", "known_error": "In our tests on 74 crystals, 83 quadrupole couplings of various elements lay typically 10% from the measured ones, and within 25% four times in five, though small ones can be far off."}, "notes": ["The gradients are for atoms at rest. Vzz is the tensor's principal value of largest size. A coupling is the size of eQVzz/h, for the isotope's tabulated quadrupole moment Q (Stone, IAEA, INDC(NDS)-0833, 2021).", "Any hyperfine field from the 4f moments of Tb is left out.", "The remaining notes are on the crystal's structure and ground state.", "Tb is calculated as trivalent, with its 4f electrons held in the core, so their moment and levels are left out. Its PAW file is pslibrary's, regenerated with an added f projector that was set by agreement with VASP.", "Tb's filled 4f level can really lie above the anions' bands, and narrow the gap greatly.", "The gap in r²SCAN is typically 20 to 30% too narrow, by our tests."], "values": {"sites": {"Tb": {"Vzz_1e21_V_per_m2": null}, "S": {"Vzz_1e21_V_per_m2": -2.66, "asymmetry": 0.0, "Vzz_axis": "along c (towards a neighbouring Tb)", "isotope": "33S", "quadrupole_coupling_size_MHz": 4.47, "highest_NQR_line_MHz": 2.23}, "F": {"Vzz_1e21_V_per_m2": 1.41, "asymmetry": 0.0}}}, "structure": {"origin_choice": 2, "cell": {"a": 3.791, "c": 6.813}, "sites": [["Tb", "2c", 0.25, 0.25, 0.2265], ["S", "2c", 0.25, 0.25, 0.6459], ["F", "2a", 0.75, 0.25, 0]], "relaxed_in": "r²SCAN", "starting_structure": "a measured one from the Crystallography Open Database"}, "ground_state": {"method": "r²SCAN", "program": "our DFT code", "energy_above_hull_meV_per_atom": 0, "magnetic_order_without_4f_moments": "none"}, "notes_on_the_results": {"notes": ["In 10²¹ V/m², Vzz comes out as +4.4 (asymmetry 0.00) at Tb. That isn't given as a value, since the 4f electrons are frozen as a round shell, which leaves out their own gradient.", "By Löwdin's projections, S's p orbital along the axis of Vzz holds 1.63 electrons, and the two across it 1.58 each on average. These counts move charge from anions to cations, so they compare only between sites with like neighbours, and to about 0.03 electron. In our tests an imbalance of under 0.2 electron followed the gradient poorly."]}, "run_times": {"this_property": ["Our DFT code, r²SCAN single point with electric field gradients (6 atoms, 384 k-points): 5 s on 4 vCPUs (AMD EPYC).", "Our DFT code, r²SCAN single point (6 atoms, 384 k-points): 5 s on 4 vCPUs (AMD EPYC).", "Together these used 40 vCPU-seconds."]}}